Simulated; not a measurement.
{"material": "amorphous SiO₂/largely crystalline HfO₂ with an oxide layer of Gd", "family": "dipole layers between amorphous silica and largely crystalline hafnia", "design": {"dopant": "Gd", "codopant": null, "share": 50}, "added_cations_1e14_per_cm2": {"Gd": 7.26}, "method": "Learned potentials made this structure. NEP89 quenched the two films, and PET-MAD relaxed them, and then, with every mass set to 25 u, melted the middle of the stack at 5000 K, held it at 3200 K for 4.5 ps, cooled it to 1400 K in 9 ps and then to 100 K, and relaxed it. r²SCAN in VASP at 420 eV (PAW, Γ point, dipole correction) then relaxed it for up to 12 steps, towards 0.12 eV/Å. Atoms tagged 0 stayed where the potentials put them, and those tagged 2 moved as one body. A threshold shift is the vacuum step of a blank, which is the same stack with a layer of HfO₂, less this stack's. The learned potential is poor for open 4f shells, so it melted Y in place of Gd, and only the DFT relaxation tells the two apart. There Gd is trivalent, with its 4f electrons held in the core, so their levels are left out of the gap. Our DFT code has no PAW file of Eu, Gd or Yb with 4f in the core, so VASP calculated these cells. The undoped ones are our DFT code's.", "check_against_measurements": "This method missed its check: for six elements, differences between mean shifts were 0.32 V off, where 0.25 was allowed and predicting no change gives 0.44. That supports a large change's direction, and not its size. The other quantities are unchecked. Measured with Gd alone, in other stacks: about −0.35 V from a cap of unknown dose, though +0.11 V without the gate's silicon overlayer (Caraveo-Frescas et al., Applied Physics Letters, 2012).", "limits": "There is no silicon channel, gate metal or fixed charge, and the layer was put at the interface by hand. The potentials have no explicit long-range electrostatics. PET-MAD's energies favour large dipoles more than r²SCAN's do, so it probably exaggerates differences between layers. The slab's free faces can set its gap. The melt's height is fixed by an assumed volume for each oxide, which the added thickness mostly repeats.", "note": "This is one small glass. Its step scatters from glass to glass by 0.6 to 1.2 V, depending on the layer, so only the mean of many is a prediction. A state's shares are of its weight inside VASP's PAW spheres, and another division would give other shares.", "zero_of_the_shifts": "The blank only adds HfO₂ to HfO₂, which should shift nothing, yet its vacuum step lies 0.26 ± 0.05 V from that of the stack with no layer, for an unknown cause. So the zero of these shifts is unsure by about that much, and those from the blank were mostly more negative than the measured ones.", "threshold_shift_of_all_cells_V": {"mean": -0.396, "standard_error": 0.07, "cells": 127, "mean_from_the_stack_with_no_layer": -0.132}, "r2SCAN": {"vacuum_step_hafnia_less_silica_eV": -2.287, "slab_gap_eV": 3.039, "highest_filled_state_shares": {"O": 0.97, "Si": 0.01, "Hf": 0.0, "Gd": 0.02}, "lowest_empty_state_shares": {"O": 0.15, "Si": 0.0, "Hf": 0.85, "Gd": 0.0}, "threshold_shift_V": -0.099, "largest_force_left_eV_per_angstrom": 0.088, "dopants": {"Gd": {"effective_coordination_number": 5.39, "oxygen_bond_angstrom": 2.307, "share_of_its_oxygens_on_Si": 0.43, "share_of_its_oxygens_on_Hf": 0.57}}, "Si_O_Si_bridges": 41, "oxygens_on_one_Si": 14, "O_O_bonds": 0}, "structure_from_the_learned_potentials": {"cell_angstrom": [10.5, 10.5, 29.0], "elements": "O Si Si Si O O O Si O O O Si Si O Si O Si Si Si O Si O O Si O O O Si Si O O O O O Si O O Si O O Si O O O O Si O O Si O O O O Si O Si O O O Si Si O O Si O O O O O O O O Hf O O Hf O O O O Hf O O Hf Hf O Hf O O O Hf O Hf O O O O O Hf O Hf O O O Hf O O Hf O O Hf Hf O O Hf O O O O Hf Hf O O O O Hf O Hf O O Hf O O O Hf O O O Hf O Hf O O Hf Gd Gd O Gd O O Gd O O O Gd O O Gd O O Gd O Gd O", "tags": "11100011111001000110111001011001110001011000001100101011000001110010000121212211121221122211111221212111221211112122221122111122221211222222112111111111111111111111", "positions_angstrom": [[2.147, 1.367, 13.22], [5.043, 3.15, 10.783], [6.56, 7.194, 8.962], [1.159, 3.825, 5.795], [6.919, 7.622, 5.81], [6.469, 1.469, 6.032], [10.413, 3.967, 9.673], [9.769, 2.667, 10.46], [9.121, 9.416, 12.039], [7.331, 0.405, 10.986], [3.796, 8.713, 11.137], [8.874, 3.632, 6.12], [10.361, 4.846, 8.295], [4.576, 0.422, 13.31], [3.841, 4.795, 5.598], [1.033, 4.197, 7.381], [7.846, 0.888, 6.709], [7.254, 1.39, 9.719], [3.279, 9.876, 10.078], [4.77, 3.497, 5.2], [6.75, 5.607, 11.481], [10.335, 1.089, 10.155], [9.385, 8.6, 15.996], [8.081, 8.376, 6.694], [1.217, 0.791, 8.031], [6.182, 4.113, 11.34], [1.856, 8.238, 7.212], [0.021, 7.905, 14.931], [0.564, 10.444, 9.232], [8.982, 2.022, 6.414], [10.392, 9.069, 8.664], [5.8, 8.282, 9.858], [5.45, 6.59, 11.874], [7.933, 5.587, 12.525], [2.26, 1.358, 6.929], [3.602, 4.779, 7.198], [3.718, 9.927, 8.422], [7.669, 9.956, 12.249], [2.317, 4.683, 5.006], [8.258, 2.64, 9.894], [3.564, 1.298, 12.435], [7.567, 8.204, 8.254], [1.594, 2.268, 5.78], [10.159, 4.002, 5.169], [4.715, 6.122, 5.277], [6.066, 3.047, 6.083], [4.192, 2.763, 12.101], [5.746, 1.97, 9.886], [0.318, 7.854, 7.688], [0.245, 6.421, 8.461], [1.66, 9.755, 10.217], [8.157, 9.908, 6.153], [5.926, 7.836, 15.085], [4.162, 3.597, 8.14], [9.883, 2.801, 12.047], [5.287, 8.108, 11.356], [7.372, 3.883, 5.558], [3.384, 2.216, 7.741], [7.768, 0.681, 8.295], [3.17, 9.232, 7.046], [5.41, 7.195, 6.287], [4.078, 3.921, 9.704], [7.179, 6.08, 9.944], [7.646, 3.737, 16.307], [5.585, 6.609, 7.802], [2.811, 0.039, 6.152], [3.538, 0.749, 10.87], [9.612, 7.793, 6.567], [8.996, 4.578, 7.443], [4.389, 8.449, 6.355], [5.712, 3.369, 7.654], [9.907, 6.435, 14.621], [4.231, 0.011, 23.565], [7.941, 2.848, 17.65], [5.703, 0.012, 22.18], [5.952, 0.104, 19.87], [2.938, 8.769, 23.937], [8.223, 7.01, 21.986], [7.406, 10.47, 18.577], [9.747, 8.898, 19.845], [4.131, 0.308, 16.831], [8.226, 3.511, 21.987], [3.026, 7.717, 18.095], [4.231, 3.512, 23.568], [6.815, 5.264, 22.472], [9.546, 2.252, 19.8], [0.691, 3.469, 19.379], [5.698, 7.013, 22.178], [0.132, 1.761, 23.988], [0.131, 8.763, 23.991], [5.673, 9.718, 14.412], [7.012, 1.781, 20.419], [7.86, 3.492, 19.581], [4.35, 1.521, 20.218], [4.249, 5.808, 19.943], [2.977, 0.012, 21.979], [5.379, 8.76, 23.993], [6.277, 8.658, 20.377], [9.483, 3.511, 23.568], [9.504, 4.79, 19.597], [1.564, 5.266, 22.466], [1.574, 1.754, 20.317], [5.639, 3.645, 18.795], [0.657, 3.426, 17.438], [1.568, 1.764, 22.465], [0.447, 7.015, 22.175], [0.539, 6.87, 18.741], [6.818, 1.762, 22.473], [3.648, 2.181, 16.267], [9.922, 0.257, 17.761], [5.989, 6.813, 19.442], [9.364, 6.878, 19.884], [5.703, 3.513, 22.181], [1.594, 5.126, 20.389], [1.567, 8.764, 22.464], [0.452, 0.013, 22.174], [0.129, 5.263, 23.991], [5.376, 5.263, 23.994], [2.218, 0.176, 17.822], [4.2, 3.621, 20.147], [9.481, 7.012, 23.568], [8.229, 0.006, 21.987], [6.974, 5.289, 20.366], [8.522, 5.113, 16.369], [4.514, 10.036, 18.664], [9.098, 0.273, 19.512], [2.975, 3.514, 21.984], [9.486, 0.01, 23.567], [8.189, 5.264, 23.941], [8.192, 1.764, 23.943], [2.767, 0.24, 19.769], [2.935, 5.268, 23.937], [7.519, 0.0, 13.815], [3.112, 5.204, 16.289], [6.816, 8.762, 22.471], [2.971, 7.021, 21.982], [0.45, 3.514, 22.175], [2.939, 1.765, 23.936], [4.228, 7.014, 23.566], [5.379, 1.762, 23.994], [2.458, 6.906, 19.746], [1.987, 8.872, 20.293], [8.189, 8.761, 23.944], [4.341, 3.884, 17.069], [0.638, 5.347, 16.315], [3.896, 7.276, 16.177], [7.939, 7.116, 18.601], [7.588, 7.082, 16.316], [10.307, 0.928, 14.836], [2.966, 3.552, 18.694], [8.492, 0.719, 15.976], [8.217, 2.856, 15.068], [6.055, 0.277, 16.098], [6.074, 4.105, 16.107], [0.715, 8.916, 17.714], [0.69, 3.992, 14.686], [6.277, 8.975, 12.352], [9.294, 4.289, 13.605], [0.656, 8.825, 13.82], [1.272, 7.554, 16.008], [1.422, 2.184, 15.395], [5.606, 6.688, 17.53], [0.251, 0.127, 12.826], [3.794, 9.442, 15.53]]}, "structure_after_r2SCAN": {"cell_angstrom": [10.5, 10.5, 29.0], "elements": "O Si Si Si O O O Si O O O Si Si O Si O Si Si Si O Si O O Si O O O Si Si O O O O O Si O O Si O O Si O O O O Si O O Si O O O O Si O Si O O O Si Si O O Si O O O O O O O O Hf O O Hf O O O O Hf O O Hf Hf O Hf O O O Hf O Hf O O O O O Hf O Hf O O O Hf O O Hf O O Hf Hf O O Hf O O O O Hf Hf O O O O Hf O Hf O O Hf O O O Hf O O O Hf O Hf O O Hf Gd Gd O Gd O O Gd O O O Gd O O Gd O O Gd O Gd O", "tags": "11100011111001000110111001011001110001011000001100101011000001110010000121212211121221122211111221212111221211112122221122111122221211222222112111111111111111111111", "positions_angstrom": [[2.298, 1.359, 13.136], [5.111, 3.224, 10.757], [6.551, 7.208, 8.947], [1.159, 3.825, 5.795], [6.919, 7.622, 5.81], [6.469, 1.469, 6.032], [10.444, 3.985, 9.675], [9.79, 2.671, 10.405], [9.26, 9.336, 11.742], [7.408, 0.446, 10.943], [3.803, 8.795, 11.169], [8.874, 3.632, 6.12], [10.361, 4.846, 8.295], [4.802, 0.483, 13.106], [3.841, 4.795, 5.598], [1.033, 4.197, 7.381], [7.846, 0.888, 6.709], [7.28, 1.427, 9.689], [3.289, 9.919, 10.062], [4.77, 3.497, 5.2], [6.754, 5.686, 11.504], [10.326, 1.099, 10.103], [9.652, 8.733, 15.763], [8.081, 8.376, 6.694], [1.217, 0.791, 8.031], [6.262, 4.171, 11.317], [1.856, 8.238, 7.212], [0.247, 8.004, 14.679], [0.557, 10.44, 9.212], [8.982, 2.022, 6.414], [10.392, 9.069, 8.664], [5.694, 8.289, 9.76], [5.396, 6.619, 11.817], [7.887, 5.727, 12.608], [2.26, 1.358, 6.929], [3.602, 4.779, 7.198], [3.718, 9.927, 8.422], [7.83, 9.873, 12.062], [2.317, 4.683, 5.006], [8.283, 2.683, 9.841], [3.697, 1.344, 12.337], [7.567, 8.204, 8.254], [1.594, 2.268, 5.78], [10.159, 4.002, 5.169], [4.715, 6.122, 5.277], [6.066, 3.047, 6.083], [4.259, 2.841, 12.071], [5.787, 2.018, 9.884], [0.318, 7.854, 7.688], [0.245, 6.421, 8.461], [1.666, 9.813, 10.231], [8.157, 9.908, 6.153], [6.138, 7.869, 14.796], [4.162, 3.597, 8.14], [9.942, 2.751, 11.99], [5.278, 8.138, 11.283], [7.372, 3.883, 5.558], [3.384, 2.216, 7.741], [7.768, 0.681, 8.295], [3.17, 9.232, 7.046], [5.41, 7.195, 6.287], [4.118, 3.973, 9.695], [7.211, 6.175, 9.987], [7.804, 3.675, 16.003], [5.585, 6.609, 7.802], [2.811, 0.039, 6.152], [3.585, 0.824, 10.773], [9.612, 7.793, 6.567], [8.996, 4.578, 7.443], [4.389, 8.449, 6.355], [5.712, 3.369, 7.654], [10.019, 6.562, 14.47], [4.513, 0.047, 23.21], [8.156, 2.854, 17.374], [5.985, 0.048, 21.825], [6.231, 0.133, 19.512], [3.22, 8.805, 23.582], [8.505, 7.046, 21.63], [7.708, 10.504, 18.25], [9.986, 8.913, 19.549], [4.325, 0.347, 16.521], [8.508, 3.547, 21.632], [3.308, 7.777, 17.804], [4.513, 3.548, 23.212], [7.097, 5.3, 22.116], [9.818, 2.291, 19.528], [0.953, 3.493, 19.121], [5.98, 7.049, 21.823], [0.414, 1.797, 23.633], [0.413, 8.799, 23.635], [5.869, 9.753, 14.186], [7.299, 1.802, 20.08], [8.142, 3.523, 19.277], [4.637, 1.564, 19.913], [4.532, 5.853, 19.601], [3.26, 0.049, 21.624], [5.661, 8.796, 23.638], [6.561, 8.692, 20.025], [9.765, 3.547, 23.213], [9.781, 4.819, 19.3], [1.846, 5.302, 22.111], [1.848, 1.77, 20.005], [5.888, 3.683, 18.468], [0.868, 3.455, 17.207], [1.85, 1.8, 22.109], [0.729, 7.051, 21.82], [0.819, 6.889, 18.442], [7.1, 1.798, 22.118], [3.87, 2.213, 15.979], [10.239, 0.343, 17.56], [6.282, 6.834, 19.07], [9.631, 6.901, 19.556], [5.985, 3.549, 21.826], [1.88, 5.162, 20.065], [1.849, 8.8, 22.108], [0.734, 0.05, 21.819], [0.412, 5.299, 23.635], [5.658, 5.299, 23.638], [2.472, 0.258, 17.537], [4.487, 3.653, 19.82], [9.763, 7.048, 23.212], [8.511, 0.042, 21.632], [7.242, 5.313, 20.029], [8.723, 5.023, 15.961], [4.77, 10.098, 18.346], [9.367, 0.312, 19.258], [3.258, 3.55, 21.628], [9.768, 0.046, 23.212], [8.471, 5.3, 23.586], [8.474, 1.8, 23.587], [3.061, 0.286, 19.458], [3.218, 5.304, 23.582], [7.764, -0.115, 13.642], [3.291, 5.211, 16.044], [7.098, 8.798, 22.116], [3.253, 7.058, 21.626], [0.732, 3.55, 21.82], [3.221, 1.801, 23.581], [4.51, 7.05, 23.211], [5.662, 1.798, 23.638], [2.743, 6.939, 19.426], [2.254, 8.915, 19.961], [8.471, 8.798, 23.588], [4.542, 3.896, 16.767], [0.876, 5.412, 16.089], [4.124, 7.286, 15.848], [8.236, 7.094, 18.242], [7.902, 7.079, 15.882], [10.482, 0.923, 14.637], [3.219, 3.558, 18.41], [8.682, 0.65, 15.811], [8.326, 2.75, 14.786], [6.24, 0.298, 15.865], [6.252, 4.091, 15.801], [0.991, 8.974, 17.458], [0.848, 4.04, 14.47], [6.406, 8.943, 12.178], [9.389, 4.331, 13.478], [0.839, 8.853, 13.501], [1.527, 7.627, 15.701], [1.573, 2.201, 15.24], [5.875, 6.689, 17.197], [0.351, 0.211, 12.585], [3.991, 9.482, 15.233]]}, "run_times": ["melt and quench of 2 cells with the learned potential PET-MAD, 64 runs (164 atoms): 2,354 to 4,982 s each on 4 vCPUs (AMD EPYC, Intel Xeon).", "r²SCAN relaxation in VASP, 128 runs (164 atoms): 1,077 to 14,718 s each on 16 vCPUs (AMD EPYC, Intel Xeon).", "HSE06 single point in VASP, 4 runs (164 atoms): 1,086 to 1,858 s each on 16 vCPUs (AMD EPYC)."]}